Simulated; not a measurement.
{"formula": "Ag2AlGeS4", "space_group": "I-4", "property": "orbital make-up of the electronic states", "method": {"name": "r²SCAN, with Löwdin's projections of the states", "program": "our DFT code", "known_error": "In our tests on 61 crystals, our DFT code and VASP agreed within 0.05 eV on a centre and 1 point on a share nine times in ten, but another choice of orbitals often changes a share by 10 to 60% of itself, and typically moves a centre by 0.1 eV, or by 0.3 for an early metal's d and 0.7 for a metal's p."}, "notes": ["Our DFT code projects the states on free atoms' orbitals, made orthogonal by Löwdin's method, and our own script averages over energy, so counts and shares are approximate.", "A shell's centre is the mean energy of the middle 80% of its filled states, over all its element's atoms, and its marks are the means around their 10% and 90% points. Its count includes its share of the bonds, so a formally empty shell has one too.", "Energies are from the valence-band top, and states are counted down to −12 eV, or −17 for Al 3p, Ge 4s, Ge 4p and S 3p. A shell may have gaps between its marks, so its centre is a mean and needn't be a level. Weight in a distant band can pull a mark far out, and the centre too.", "The shares of the highest filled and the lowest empty state are means over any states that are degenerate with them. Those within 0.3 eV can differ, since a flatter band nearby can outweigh that state.", "The rest of the states lies in shells that aren't named, such as most elements' outer s, or in no orbital, as between the atoms. Most metals' empty p shells aren't projected on, so their neighbours' counts and shares take in part of that weight.", "The remaining notes are on the crystal's structure and ground state.", "r²SCAN can choose the wrong magnetic order, or give one to a crystal that really has none."], "caution": "The crystal's structure or ground state is in some doubt; see the notes after the results.", "structure": {"cell": {"a": 5.771, "c": 10.757}, "sites": [["Ag", "2a", 0, 0, 0], ["Ag", "2c", 0, 0.5, 0.25], ["Al", "2b", 0, 0, 0.5], ["Ge", "2d", 0, 0.5, 0.75], ["S", "8g", 0.2187, 0.2376, 0.6195]], "relaxed_in": "r²SCAN", "starting_structure": "a calculated one from the Alexandria database"}, "values": {"filled_shells": {"Ag 4d": {"electrons_per_atom": 9.8, "centre_eV": -4.08, "lower_mark_eV": -5.4, "upper_mark_eV": -2.3}, "Al 3p": {"electrons_per_atom": 1.6, "centre_eV": null, "lower_mark_eV": null, "upper_mark_eV": -2.7}, "Ge 4s": {"electrons_per_atom": 1.6, "centre_eV": -8.46, "lower_mark_eV": -14.7, "upper_mark_eV": -0.5}, "Ge 4p": {"electrons_per_atom": 1.9, "centre_eV": null, "lower_mark_eV": null, "upper_mark_eV": -3.1}, "S 3p": {"electrons_per_atom": 4.7, "centre_eV": -4.24, "lower_mark_eV": -6.7, "upper_mark_eV": -1.7}}, "shares_within_0.3_eV_of_the_valence_band_top_percent": {"S 3p": 57, "Ge 4s": 25, "Ag 4d": 5, "Al 3p": 3, "the rest": 9}, "shares_within_0.3_eV_of_the_conduction_band_bottom_percent": {"S 3p": 55, "Ge 4s": 26, "Al 3p": 4, "Ag 4d": 4, "the rest": 11}, "shares_of_the_highest_filled_state_percent": {"S 3p": 60, "Ge 4s": 25, "Ag 4d": 6, "Al 3p": 1, "the rest": 7}, "shares_of_the_lowest_empty_state_percent": {"S 3p": 53, "Ge 4s": 27, "Al 3p": 6, "Ag 4d": 3, "the rest": 10}}, "ground_state": {"method": "r²SCAN", "program": "our DFT code", "energy_above_hull_meV_per_atom": 114, "magnetic_order": "antiferromagnetic"}, "notes_on_the_results": {"notes": ["Part of Al 3p lies far down, among the s bands, which pull its lower mark down to −14.4 eV, and can pull its centre too, which comes out at −8.00 eV, so neither is given as a value.", "Part of Ge 4p lies far down, among the s bands, which pull its lower mark down to −14.1 eV, and can pull its centre too, which comes out at −6.34 eV, so neither is given as a value.", "The remaining notes are on the crystal's structure and ground state.", "In r²SCAN, a gap as narrow as this crystal's is often half the real one, or less."]}, "run_times": {"this_property": ["Our DFT code, r²SCAN single point with density of states (16 atoms, 90 k-points, 594-point k-mesh for the density of states, spin-polarised): 2.6 min on 16 vCPUs (Intel Xeon)."]}}